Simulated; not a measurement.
{"molecule": "GeFBr2", "what": "The cross section and rate for the ionisation of dibromofluorogermyl radical by electrons, with its polarisability, in the gas", "formula": "Br2FGe", "about": "Each species is calculated as one molecule in vacuum, in its lowest form found. Molecules are chosen to fill series, and some have never been made.", "series": ["The ions of MFBr2, in the gas", "The ions of GeBr2X, in the gas", "The ions of GeFX2, in the gas", "The ions of GeFₙBr2, in the gas", "The ions of GeF₃₋ₙBrₙ, in the gas", "The ions of GeFBrₙ, in the gas"], "method": {"structure": "The lowest form found of the neutral, a doublet, from starts that the learned potential OrbMol-v2 proposed. It was relaxed in ωB97X-D3(BJ), in PySCF.", "cross_section": "The binary-encounter-Bethe (BEB) model of Kim and Rudd (Phys. Rev. A 50, 3954), a formula with no fitted constant, on the binding and kinetic energies of Hartree–Fock orbitals from PySCF 2.15.1. Those are in def2-TZVP. The level with the largest share (91%) of the orbital that ωB97X-D3(BJ)'s ion lacks is moved to ωB97M-V's vertical ionisation energy, as is any that lies above that, and the others keep Hartree–Fock's energies, which are often too deep. The rates depend strongly on those levels, so they're rougher than the peak. It's the total over all the ions that a collision gives, but leaves out excitation followed by autoionisation. Orbitals of like energies are listed together. Atoms beyond Ne have that basis uncontracted, and SBKJC core potentials, after Huo and Kim (Chem. Phys. Lett. 319, 576). Ionisation from those cores is left out.", "on_G₀W₀'s_levels": "The same sum, on ωB97X-D3(BJ)'s orbitals in that basis, with their binding energies from PySCF's G₀W₀ (density-fitted, by analytic continuation), and with no level moved. Each estimates a band of the photoelectron spectrum, without spin–orbit coupling, though beyond about 20 eV a real band often breaks up into satellites. Levels that DFT puts deeper than 40 eV only keep DFT's energies, and are marked so. A level's make-up is Löwdin's, in the free atoms' orbitals. Each spin has levels of its own, which only roughly stand for the ion's multiplets.", "dipole_and_polarisability": "ωB97M-V without its VV10 term, in PySCF, with all electrons in x2c-TZVPPall and diffuse functions. The polarisability is the electronic part alone, from the dipole in small static fields."}, "checks_against_measurements": ["On 13 measured peak cross sections of main-group molecules (etchants, CO2 and halides of Si, Ga, Ge and Sn), BEB on Hartree–Fock's levels is off by a mean of 1.54 Å² (20.6%), and it misses the limits that were set beforehand (20% in values, 50% in their differences, and 85% of those with the right sign). Its mean signed error is -9.8%, and its largest is 3.71 Å². Its differences between related molecules are 38% off, and 10 of the 11 that are clearly not zero have the right sign. On those 13, BEB on G₀W₀'s levels is off by 22.7%, and misses the limits too. On 7 more (alcohols, oxides of nitrogen and C2H2), which are too few to judge, the two are off by 12.5% and 20.6%, or 16.1% and 19.5% with a rough value for SiMe4.", "The rates, and the cross sections away from the peak, aren't checked.", "On 240 measured photoelectron bands up to 20 eV, of 50 small closed-shell molecules with no metal (matched in order), G₀W₀ is off by a mean of 0.24 eV (1.6%) and at most 1.0 eV, which passes the limit of 3% that was set beforehand. On 58 measured first bands of closed shells, many with heavy atoms, G₀W₀ is off by a mean of 0.15 eV (1.3%) and at most 0.5 eV, which passes the limit of 3% that was set beforehand. Radicals' aren't checked.", "On 16 measured polarisabilities (of hydrides, halides, three metallocenes and OsO4), ωB97M-V is off by a mean of 0.31 Å³ (3.6%), which passes the limit of 6% that was set beforehand, as do its trends. It had no case like this one, so this counts as unchecked."], "vertical_ionisation_energy_eV": {"ωB97M-V": 9.63, "PBE0-D3(BJ)": 9.6, "r²SCAN-D4": 9.6, "B2GP-PLYP-D3(BJ)": 9.55, "CCSD(T)": 9.54}, "Hartree–Fock_orbitals_[binding_eV,kinetic_eV,electrons]": [[10.5, 21.5, 1, "moved to the ionisation energy"], [11.8, 18.6, 3], [12.2, 18.8, 2], [12.5, 18.0, 2], [13.1, 17.6, 1], [13.2, 21.3, 1], [14.1, 21.7, 1], [15.8, 33.9, 1], [16.9, 42.1, 1], [17.6, 78.8, 2], [17.9, 78.1, 2], [20.0, 52.7, 1], [20.9, 46.8, 1], [28.5, 13.4, 2], [29.1, 12.5, 2], [42.6, 103.2, 2], [715.3, 1013.4, 2]], "BEB_cross_section_Å²": {"10 eV": 0.0324, "12 eV": 0.246, "15 eV": 1.76, "20 eV": 4.43, "30 eV": 7.95, "50 eV": 10.6, "70 eV": 11.1, "100 eV": 10.6, "200 eV": 8.23, "500 eV": 4.77, "1000 eV": 2.87}, "its_peak": {"eV": 69, "Å²": 11.1}, "BEB_rate_coefficient_for_Maxwellian_electrons_m³_per_s": {"kT = 2 eV": {"value": 2.5e-16, "with_the_methods'_highest_and_lowest_ionisation_energies": [2.5e-16, 2.6e-16]}, "kT = 3 eV": {"value": 2.2e-15, "with_the_methods'_highest_and_lowest_ionisation_energies": [2.2e-15, 2.3e-15]}, "kT = 5 eV": {"value": 1.5e-14, "with_the_methods'_highest_and_lowest_ionisation_energies": [1.5e-14, 1.5e-14]}, "kT = 10 eV": {"value": 8e-14, "with_the_methods'_highest_and_lowest_ionisation_energies": [8e-14, 8e-14]}}, "on_G₀W₀'s_levels": {"G₀W₀_levels_[binding_eV,kinetic_eV,electrons,make-up]": [[9.8, 24.2, 1, "45% Br 4p, 24% Ge 4p"], [11.3, 19.0, 3, "99% Br 4p"], [11.6, 20.1, 2, "95% Br 4p"], [11.9, 19.7, 2, "90% Br 4p"], [12.3, 20.1, 1, "80% Br 4p"], [12.7, 29.1, 1, "69% Br 4p"], [13.2, 31.9, 1, "69% Br 4p"], [15.0, 61.6, 2, "67% F 2p"], [15.4, 69.4, 3, "79% F 2p"], [15.5, 57.2, 1, "58% F 2p, 24% Br 4p"], [18.2, 40.7, 1, "39% F 2p, 30% Ge 4s"], [18.6, 36.1, 1, "37% Ge 4s, 32% F 2p"], [24.6, 13.4, 3, "86% Br 4s"], [25.1, 12.9, 1, "82% Br 4s"], [36.3, 103.3, 2, "88% F 2s"], [673.6, 1012.9, 2, "100% F 1s", "DFT's"]], "BEB_cross_section_Å²": {"10 eV": 0.0177, "12 eV": 0.389, "15 eV": 2.18, "20 eV": 5.18, "30 eV": 9.03, "50 eV": 11.9, "70 eV": 12.3, "100 eV": 11.7, "200 eV": 9.08, "500 eV": 5.24, "1000 eV": 3.15}, "its_peak": {"eV": 68, "Å²": 12.3}, "BEB_rate_coefficient_for_Maxwellian_electrons_m³_per_s": {"kT = 2 eV": 3.1e-16, "kT = 3 eV": 2.7e-15, "kT = 5 eV": 1.8e-14, "kT = 10 eV": 9.1e-14}, "agreement": "Its first level, at 9.78 eV, is 1% above ωB97M-V's vertical ionisation energy without its spin–orbit shift. Its peak is 11% above that on Hartree–Fock's levels, and its rate at kT = 3 eV is 22% above theirs."}, "in_ωB97M-V": {"dipole_moment_D": 1.58, "mean_polarisability_Å³": 11.5}, "atoms_in_ωB97X-D3(BJ)_Å": "Ge 0.000 0.000 0.000; F 1.416 0.898 0.449; Br -1.091 1.265 -1.567; Br 0.751 -1.967 -0.902", "run_times": ["ωB97X-D3(BJ) relaxations of a neutral species, with its vibrations, and its single points in four functionals and with spin–orbit coupling, and its ions at that structure, its Hartree–Fock orbitals and its dipole in small fields, in PySCF (4 atoms): 1,028 s on 4 vCPUs (AMD EPYC).", "ωB97X-D3(BJ) single points of a neutral and its cation, with the neutral's Hartree–Fock orbitals and G0W0 levels, in PySCF (4 atoms): 124 s on 4 vCPUs (Intel Xeon)."]}